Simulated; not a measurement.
{"formula": "Sc2H2BrCl3", "space_group": "P3m1", "property": "orbital make-up of the electronic states", "method": {"name": "r²SCAN+rVV10, with Löwdin's projections of the states", "program": "our DFT code", "known_error": "In our tests on 61 crystals, our DFT code and VASP agreed within 0.05 eV on a centre and 1 point on a share nine times in ten, but another choice of orbitals often changes a share by 10 to 60% of itself, and typically moves a centre by 0.1 eV, or by 0.3 for an early metal's d and 0.7 for a metal's p."}, "notes": ["Our DFT code projects the states on free atoms' orbitals, made orthogonal by Löwdin's method, and our own script averages over energy, so counts and shares are approximate.", "A shell's centre is the mean energy of the middle 80% of its filled states, over all its element's atoms, and its marks are the means around their 10% and 90% points. Its count includes its share of the bonds, so a formally empty shell has one too.", "Energies are from the valence-band top, and states are counted down to −12 eV, or −17 for Sc 3d, Br 4p and Cl 3p. A shell may have gaps between its marks, so its centre is a mean and needn't be a level. Weight in a distant band can pull a mark far out, and the centre too.", "The shares of the highest filled and the lowest empty state are means over any states that are degenerate with them. Those within 0.3 eV can differ, since a flatter band nearby can outweigh that state.", "The rest of the states lies in shells that aren't named, such as most elements' outer s, or in no orbital, as between the atoms. Most metals' empty p shells aren't projected on, so their neighbours' counts and shares take in part of that weight.", "The d shell of Sc is wide enough to take in part of the neighbours' states, so its weight in the filled states can be too high.", "These states are calculated without spin–orbit coupling, which would split Br 4p.", "The remaining notes are on the crystal's structure and ground state.", "The gap of a halide in r²SCAN+rVV10 is typically 25 to 35% too narrow, by our tests."], "structure": {"cell": {"a": 3.497, "c": 13.119}, "sites": [["Sc", "1a", 0, 0, 0], ["Sc", "1a", 0, 0, 0.4879], ["H", "1b", "1/3", "2/3", 0.4881], ["H", "1c", "2/3", "1/3", 0.9976], ["Br", "1b", "1/3", "2/3", 0.8576], ["Cl", "1b", "1/3", "2/3", 0.1279], ["Cl", "1c", "2/3", "1/3", 0.3595], ["Cl", "1c", "2/3", "1/3", 0.6168]], "relaxed_in": "r²SCAN+rVV10", "starting_structure": "a calculated one from the Open Quantum Materials Database"}, "values": {"filled_shells": {"Sc 3d": {"electrons_per_atom": 1.7, "centre_eV": null, "lower_mark_eV": null, "upper_mark_eV": -0.9}, "H 1s": {"electrons_per_atom": 1.2, "centre_eV": -3.02, "lower_mark_eV": -5.2, "upper_mark_eV": -0.8}, "Br 4p": {"electrons_per_atom": 5.3, "centre_eV": -2.21, "lower_mark_eV": -4.2, "upper_mark_eV": -0.8}, "Cl 3p": {"electrons_per_atom": 5.4, "centre_eV": -2.99, "lower_mark_eV": -4.6, "upper_mark_eV": -1.7}}, "shares_within_0.3_eV_of_the_valence_band_top_percent": {"Br 4p": 35, "H 1s": 25, "Cl 3p": 22, "Sc 3d": 17, "the rest": 1}, "shares_within_0.3_eV_of_the_conduction_band_bottom_percent": {"Sc 3d": 83, "Cl 3p": 11, "Br 4p": 3, "the rest": 3}, "shares_of_the_highest_filled_state_percent": {"Cl 3p": 31, "H 1s": 30, "Br 4p": 25, "Sc 3d": 12, "the rest": 2}, "shares_of_the_lowest_empty_state_percent": {"Sc 3d": 84, "Cl 3p": 14, "the rest": 2}}, "ground_state": {"method": "r²SCAN+rVV10", "program": "our DFT code", "energy_above_hull_meV_per_atom": 3, "magnetic_order": "none"}, "notes_on_the_results": {"notes": ["Part of Sc 3d lies far down, among the s bands, which pull its lower mark down to −8.7 eV, and can pull its centre too, which comes out at −2.75 eV, so neither is given as a value."]}, "run_times": {"this_property": ["Our DFT code, r²SCAN+rVV10 single point with density of states (8 atoms, 192 k-points, 1,620-point k-mesh for the density of states): 21 s on 16 vCPUs (Intel Xeon)."]}}